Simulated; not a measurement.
{"formula": "SrPdPtAl2", "space_group": "P4/nmm", "property": "relaxed structure and formation energy", "method": {"name": "r²SCAN", "program": "dft", "known_error": "On alloys and other crystals with few anions or none in our tests, it missed measured formation enthalpies by 0.05 eV per atom and volumes by 1.5% on average. Its competing phases and elements may have used one too. Put on one zero, their energies agreed within 0.13 meV per atom in nine of ten, but about one magnetic run in fifty ended in another state."}, "notes": ["A learned potential took the relaxation's first steps, and DFT finished it. No distortion of lower symmetry was looked for, except any that an order of spins or orbitals brings, so the crystal may be unstable against one.", "The values with spin–orbit coupling rest on a further run, with no atom moved. All the others leave it out.", "The hull is built from a list of measured and predicted phases of these elements, in the same method. Most of those were relaxed by a learned potential and then loosely by DFT, which in a few left the potential's cell as it was.", "In our tests the cohesive energies of 22 transition metals missed by 0.4 eV per atom on average, and a compound carries its elements' errors in proportion.", "The states at the Fermi level are averaged over about 0.1 eV.", "A label such as Al1 counts that element's sites, in the structure's order.", "Our list of phases has no other structure of this formula, so none was compared."], "structure": {"origin_choice": 2, "cell": {"a": 4.438, "c": 10.057}, "sites": [["Sr", "2c", 0.25, 0.25, 0.2449], ["Pd", "2a", 0.75, 0.25, 0], ["Pt", "2c", 0.25, 0.25, 0.6285], ["Al", "2b", 0.75, 0.25, 0.5], ["Al", "2c", 0.25, 0.25, 0.8806]], "relaxed_in": "r²SCAN", "before_relaxation": {"source": "a calculated one from the Open Quantum Materials Database", "space_group": "P4/nmm", "origin_choice": 2, "cell": {"a": 4.446, "c": 10.171}, "sites": [["Sr", "2c", 0.25, 0.25, 0.2462], ["Pd", "2a", 0.75, 0.25, 0], ["Pt", "2c", 0.25, 0.25, 0.6288], ["Al", "2b", 0.75, 0.25, 0.5], ["Al", "2c", 0.25, 0.25, 0.8785]]}}, "values": {"formation_energy_eV_per_atom": -0.949, "energy_above_hull_meV_per_atom": 0, "cohesive_energy_eV_per_atom": 4.7, "band_gap_eV": 0.0, "states_at_fermi_level_per_eV_per_atom": 0.47, "unenhanced_sommerfeld_coefficient_mJ_per_K2_per_mol_of_atoms": 1.1, "density_g_per_cm3": 7.43, "volume_Å3_per_atom": 19.81, "magnetic_order": "none", "formation_energy_with_spin_orbit_eV_per_atom": -0.94, "band_gap_with_spin_orbit_eV": 0.0, "states_at_fermi_level_with_spin_orbit_per_eV_per_atom": 0.45, "dimensions_of_bonding": 3, "is_polar": false, "nearest_neighbours_Å": {"Pd–Al": 2.52, "Pt–Al": 2.54, "Sr–Pd": 3.32}, "neighbours": {"Sr": "4 Pd at 3.32 Å, 8 Al (4 at 3.38 and 4 at 3.39 Å) and 4 Pt at 3.39 Å", "Pd": "4 Al at 2.52 Å, 4 Pd at 3.14 Å and 4 Sr at 3.32 Å", "Pt": "5 Al (1 at 2.54 and 4 at 2.57 Å) and 4 Sr at 3.39 Å", "Al1": "4 Pt at 2.57 Å, 4 Al at 3.14 Å and 4 Sr at 3.39 Å", "Al2": "4 Pd at 2.52 Å, 1 Pt at 2.54 Å and 4 Sr at 3.38 Å"}, "lowest_mixture_of_other_formulas": [{"formula": "Sr2PdPt3Al4", "space_group": "P-4m2", "share_of_atoms": 0.5, "formation_energy_eV_per_atom": -1.013, "structure_is_from": "Alexandria"}, {"formula": "SrPd3Al2", "space_group": "P6/mmm", "share_of_atoms": 0.3, "formation_energy_eV_per_atom": -0.858, "structure_is_by_analogy": true}, {"formula": "SrPtAl2", "space_group": "Cmcm", "share_of_atoms": 0.2, "formation_energy_eV_per_atom": -0.888, "structure_is_by_analogy": true}], "energy_above_that_mixture_meV_per_atom": -8}, "notes_on_the_results": {"notes": ["The formation energy is relative to fcc Sr (ferromagnetic in r²SCAN, unlike the real metal; the moments lower it by about 8 meV per atom), fcc Pd (ferromagnetic in r²SCAN, unlike the real metal; the moments lower it by about 10 meV per atom), fcc Pt and fcc Al.", "No lower state came from starting with parallel spins."]}, "run_times": {"relaxation_and_ground_state": ["The learned potential PET-MAD, first guess at the structure, which DFT may not use (10 atoms): 12 s on 4 vCPUs (AMD EPYC).", "r²SCAN single point, 5 runs (10 atoms): from 9 s (192 k-points, light settings) to 18 s (432 k-points) on 4 vCPUs (AMD EPYC), summing to 76 s.", "r²SCAN relaxation, 2 runs (10 atoms, 5 steps): 9 s (196 k-points) and 14 s (432 k-points) on 16 vCPUs (AMD EPYC).", "r²SCAN single point with band energies (10 atoms, 256 k-points, bands at 115 k-points): 13 s on 16 vCPUs (AMD EPYC).", "r²SCAN single point with density of states (10 atoms, 147 k-points, 1,176-point k-mesh for the density of states): 12 s on 16 vCPUs (AMD EPYC).", "r²SCAN+SOC single point with density of states (10 atoms, 147 k-points, 1,176-point k-mesh for the density of states): 24 s on 16 vCPUs (AMD EPYC).", "Together these used 25 vCPU-minutes."]}}